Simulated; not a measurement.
{"formula": "HoNiSb", "space_group": "F-43m", "property": "relaxed structure and ground state", "method": {"name": "revPBE+D3", "program": "our DFT code", "in_general": "The crystal is relaxed with density functional theory in our DFT code, a plane-wave PAW code, using revPBE+D3, with spin. That is revPBE, a GGA functional, with the D3(BJ) correction for dispersion forces. DFT starts from a learned potential's guess (PET-MAD or PET-OMat) where that lies near the starting structure, and from the starting structure too where the guess goes far. A few collinear magnetic orders are tried wherever a moment survives, and the relaxation keeps the starting symmetry unless such an order lowers it. All this is at 0 K, for perfectly ordered crystals, without zero-point energy, spin–orbit coupling or a Hubbard U.", "caveats": ["Holding 4f in the core can leave false steps in formation energy against La and Lu, which keep it in the valence. We haven't measured them in revPBE+D3. A frozen 4f shell overstates the lanthanides' contraction. In our r²SCAN tests against measured cells, insulators' volumes were typically 2% too large with Pr or Nd and 1 to 2% too small with Dy to Tm, against 0.5% too large with Y, La or Lu.", "Our PAW files hold the 4f electrons of Ho in the core, as those of a trivalent ion, so its 4f moments and levels are left out unless a method treats that shell by name."]}, "notes": ["Ho is calculated as trivalent, with its 4f electrons held in the core, so their moment and levels are left out. Its PAW file is pslibrary's, regenerated by Quantum ESPRESSO 7.5's atomic code with an added f projector that was set by agreement with VASP.", "Holding 4f in the core can leave false steps in formation energy against La and Lu, which keep it in the valence. We haven't measured them in revPBE+D3. A frozen 4f shell overstates the lanthanides' contraction. In our r²SCAN tests against measured cells, insulators' volumes were typically 2% too large with Pr or Nd and 1 to 2% too small with Dy to Tm, against 0.5% too large with Y, La or Lu."], "values": {"volume_Å3_per_atom": 20.1, "density_g_per_cm3": 9.51, "formation_energy_eV_per_atom": -0.938, "band_gap_eV": 0.33, "least_direct_gap_eV": 1.27, "magnetic_order_without_4f_moments": "none"}, "structure": {"cell": {"a": 6.225}, "sites": [["Ho", "4a", 0, 0, 0], ["Ni", "4c", 0.25, 0.25, 0.25], ["Sb", "4b", 0.5, 0.5, 0.5]], "relaxed_in": "revPBE+D3", "starting_structure": "a measured one from the Crystallography Open Database", "before_relaxation": {"space_group": "F-43m", "cell": {"a": 6.29}, "sites": [["Ho", "4a", 0, 0, 0], ["Ni", "4c", 0.25, 0.25, 0.25], ["Sb", "4b", 0.5, 0.5, 0.5]]}}, "measured": ["Measured at an unlisted temperature: a = 6.290 Å (Proc. Rare Earth Res. Conf., 11th 2, 642, 1974; COD 1537832). The relaxed volume is 3.1% smaller."], "notes_on_the_results": {"notes": ["Relaxed HoNiSb: space group F-43m, 3 atoms in the primitive cell, 20.10 Å³ per atom, 9.51 g/cm³", "Neighbours: Ho has 4 Ni at 2.70 Å and 6 Sb at 3.11 Å. Ni has 4 Ho at 2.70 Å and 4 Sb at 2.70 Å. Sb has 4 Ni at 2.70 Å and 6 Ho at 3.11 Å.", "Formation energy: −0.938 eV per atom, from hcp Ho (space group P6_3/mmc), ferromagnetic fcc Ni (space group Fm-3m) and rhombohedral Sb (space group R-3m).", "Magnetism: no moments survive from a start with parallel spins. Ho's 4f moment is left out, since its 4f electrons are held in the core.", "Band gap (revPBE+D3): 0.33 eV, indirect, from Γ to X. The least direct gap is 1.27 eV, at a point near k = (0.17, 0.06, 0). Here k is in the reciprocal axes of the conventional cell."]}, "run_times": {"this_calculation": ["The learned potential PET-OMat, first guess at the structure, which DFT may not use (3 atoms): 7 s on 4 vCPUs (Intel Xeon).", "Our DFT code, revPBE+D3 single point, 5 runs (3 atoms): from 2 s (6×6×6 k-mesh, light settings) to 4 s (5×5×5 k-mesh, spin-polarised) on 4 vCPUs (Intel Xeon), summing to 15 s.", "Our DFT code, revPBE+D3 relaxation (3 atoms, 7×7×7 k-mesh, 5 steps): 10 s on 4 vCPUs (Intel Xeon).", "Our DFT code, revPBE+D3 single point with band energies, 3 runs (3 atoms, 7×7×7 k-mesh): from 3 s (bands at 11 k-points) to 6 s (bands at 73 k-points) on 4 vCPUs (Intel Xeon), summing to 12 s.", "s-dftd3, D3 dispersion energies at several volumes (3 atoms): 2 s on 4 vCPUs (AMD EPYC).", "Together these used 3.1 vCPU-minutes."]}}